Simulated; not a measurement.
{"formula": "VO2F", "space_group": "Cc", "property": "electric field gradients and quadrupole couplings", "method": {"name": "r²SCAN", "program": "dft", "known_error": "In our tests on 74 crystals, 83 quadrupole couplings of various elements lay typically 10% from the measured ones, and within 25% four times in five, though small ones can be far off."}, "notes": ["The gradients are for atoms at rest. Vzz is the tensor's principal value of largest size. A coupling is the size of eQVzz/h, for the isotope's tabulated quadrupole moment Q (Stone, IAEA, INDC(NDS)-0833, 2021). A site's number counts its element's sites in the structure's order.", "The remaining notes are on the crystal's structure and ground state.", "The gap in r²SCAN is typically 20 to 30% too narrow, by our tests."], "caution": "Some of these results are doubtful; see the notes after them.", "values": {"sites": {"V": {"Vzz_1e21_V_per_m2": -3.77, "asymmetry": 0.69, "Vzz_axis": "at 30° to its shortest bond (to O)", "isotope": "51V", "quadrupole_coupling_size_MHz": 4.74, "highest_NQR_line_MHz": 0.963}, "O1": {"Vzz_1e21_V_per_m2": -4.97, "asymmetry": 0.63, "isotope": "17O", "quadrupole_coupling_size_MHz": 3.08, "highest_NQR_line_MHz": 0.866}, "O2": {"Vzz_1e21_V_per_m2": 1.46, "asymmetry": 0.88, "isotope": "17O", "quadrupole_coupling_size_MHz": 0.903, "highest_NQR_line_MHz": 0.244}, "F": {"Vzz_1e21_V_per_m2": 11.7, "asymmetry": 0.15}}}, "structure": {"cell": {"a": 8.98, "b": 4.993, "c": 5.162, "beta": 122.59}, "sites": [["V", "4a", 0, 0.2336, 0], ["O", "4a", -0.0011, 0.0371, 0.7016], ["O", "4a", 0.2006, 0.3321, 0.1955], ["F", "4a", 0.4137, 0.0355, 0.6915]], "relaxed_in": "r²SCAN", "starting_structure": "a calculated one from the Materials Project"}, "ground_state": {"method": "r²SCAN", "program": "dft", "energy_above_hull_meV_per_atom": 3, "magnetic_order": "none"}, "notes_on_the_results": {"notes": ["By Löwdin's projections, V's d orbitals hold 3.15 electrons, and dxy + dx²−y² − (dxz + dyz)/2 − dz² is −0.23, with z along the axis of Vzz. These counts move charge from anions to cations, so they compare only between sites with like neighbours, and to about 0.03 electron. A positive imbalance makes Vzz more positive, but uneven p orbitals, which aren't counted, often outweigh it.", "Where the asymmetry is near 1, Vzz's sign and axis say little."]}, "run_times": {"this_property": ["r²SCAN single point with electric field gradients (8 atoms, 384 k-points): 15 s on 4 vCPUs (AMD EPYC).", "r²SCAN single point (8 atoms, 384 k-points): 23 s on 4 vCPUs (AMD EPYC).", "Together these used 2.5 vCPU-minutes."]}}